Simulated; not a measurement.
{"formula": "Mg14CdZnO16", "space_group": "Pmmm", "property": "elastic stiffness", "method": {"name": "r²SCAN, from the stresses under strains of about 1% with the atoms relaxed, at 0 K", "program": "dft", "known_error": "In our tests of r²SCAN on semiconductors and insulators without moments, the bulk modulus was typically 6% from the measured one (167 crystals), and the shear modulus 4%, mostly too high (57)."}, "notes": ["The constants are the independent ones, in Voigt's notation, with x along a and y in the plane of a and b.", "The first three moduli are a polycrystal's, as Hill's means of Reuss's and Voigt's bounds, and they give the sound speeds and the Debye temperature. The hydrostatic bulk modulus is a single crystal's, in the limit of zero pressure. The minimum conductivity is Cahill's estimate of what vibrations alone would carry in the same solid fully disordered, at high temperature, and isn't the crystal's.", "An elastically stable crystal can still have unstable vibrations.", "The remaining notes are on the crystal's structure and ground state.", "The gap in r²SCAN is typically 20 to 30% too narrow, by our tests."], "structure": {"cell": {"a": 4.261, "b": 8.492, "c": 8.517}, "sites": [["Mg", "1a", 0, 0, 0], ["Mg", "1e", 0, 0.5, 0], ["Mg", "2o", 0.5, 0.2507, 0], ["Mg", "2p", 0.5, 0.2558, 0.5], ["Mg", "2s", 0.5, 0, 0.2448], ["Mg", "2t", 0.5, 0.5, 0.2494], ["Mg", "4u", 0, 0.2529, 0.2471], ["Cd", "1c", 0, 0, 0.5], ["Zn", "1g", 0, 0.5, 0.5], ["O", "1b", 0.5, 0, 0], ["O", "1d", 0.5, 0, 0.5], ["O", "1f", 0.5, 0.5, 0], ["O", "1h", 0.5, 0.5, 0.5], ["O", "2m", 0, 0.2517, 0], ["O", "2n", 0, 0.264, 0.5], ["O", "2q", 0, 0, 0.2352], ["O", "2r", 0, 0.5, 0.2429], ["O", "4v", 0.5, 0.2497, 0.251]], "relaxed_in": "r²SCAN", "starting_structure": "a calculated one from the Alexandria database"}, "values": {"bulk_modulus_GPa": 166, "shear_modulus_GPa": 119, "young_modulus_GPa": 288, "poisson_ratio": 0.21, "elastically_stable": true, "elastic_constants_GPa": {"C11": 292, "C12": 103, "C13": 102, "C22": 297, "C23": 103, "C33": 291, "C44": 138, "C55": 136, "C66": 139}, "density_g_per_cm3": 4.17, "hydrostatic_bulk_modulus_GPa": 166, "bulk_modulus_bounds_GPa": [166, 166], "shear_modulus_bounds_GPa": [117, 121], "universal_anisotropy_index": 0.16, "bulk_over_shear_modulus": 1.4, "young_moduli_along_x_y_z_GPa": [239, 243, 238], "linear_compressibilities_along_x_y_z_per_TPa": [2.02, 1.96, 2.04], "longitudinal_sound_speed_km_per_s": 8.82, "transverse_sound_speed_km_per_s": 5.34, "mean_sound_speed_km_per_s": 5.9, "debye_temperature_K": 826, "minimum_lattice_thermal_conductivity_W_per_m_K": 2.4}, "ground_state": {"method": "r²SCAN", "program": "dft", "energy_above_hull_meV_per_atom": 37, "magnetic_order": "none"}, "run_times": {"this_property": ["r²SCAN relaxation in a fixed cell for the elastic constants, 6 runs (32 atoms, 72 k-points): from 19 s to 77 s (both of those: 4 steps) on 16 vCPUs (AMD EPYC), summing to 3.3 min."]}}